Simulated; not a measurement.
{"formula": "V2O5", "space_group": "Fdd2", "property": "band gap under pressure", "method": {"name": "r²SCAN, from cells of slightly less and more volume with the shape and atoms relaxed, at 0 K", "program": "dft", "known_error": "In our tests of r²SCAN on nine mostly stiff crystals without moments, the gap's dE/d ln V was on average 1.0 eV from the measured one and its dE/dP 7 meV per GPa, though a soft crystal's error per GPa can be many times that."}, "notes": ["The remaining notes are on the crystal's structure and ground state.", "In our tests on thirteen oxides of pentavalent V, the gap in r²SCAN was from 13% narrower than the measured one to 30% wider, and more often wider."], "caution": "Some of these results are doubtful; see the notes after them.", "structure": {"cell": {"a": 10.146, "b": 19.975, "c": 5.525}, "sites": [["V", "16b", 0.0423, 0.0802, 0], ["O", "8a", 0, 0, 0.1127], ["O", "16b", 0.1018, 0.372, 0.4539], ["O", "16b", 0.1345, 0.3213, 0.0006]], "relaxed_in": "r²SCAN", "starting_structure": "a calculated one from the Alexandria database"}, "values": {"gap_slope_with_pressure_meV_per_GPa": -151, "gap_slope_with_log_volume_eV": 1.0, "least_direct_gap_slope_with_log_volume_eV": 1.1, "hydrostatic_bulk_modulus_GPa": 6.7}, "measured": ["Measured on V2O5 (Pmmn): bulk modulus 50 GPa."], "ground_state": {"method": "r²SCAN", "program": "dft", "energy_above_hull_meV_per_atom": 52, "band_gap_eV": 3.19, "magnetic_order": "none"}, "notes_on_the_results": {"notes": ["With 2% less and more volume (steps of 0.02 in ln V), and the shape and atoms relaxed, the pressure changes by +0.12 and −0.14 GPa, which is a bulk modulus of 6.7 GPa. Each 1% of volume changes a by −0.04%, b by 0.15% and c by 0.88%.", "The r²SCAN gap changes by −21 meV when squeezed and by +19 meV when stretched, so dE/d ln V is 1.00 eV and dE/dP is −150.8 meV per GPa.", "The least direct gap changes by −25 meV when squeezed and by +19 meV when stretched, so its dE/d ln V is 1.10 eV and its dE/dP is −164.5 meV per GPa.", "In this method a strain lowers the structure's energy, so it is mechanically unstable, and these results are for it with its symmetry kept.", "The remaining notes are on the crystal's structure and ground state.", "The crystal lies 52 meV per atom above another structure of this formula, one from our own calculations in space group P4/n.", "Another structure of this formula, a measured one (COD 2020756) in space group Pmmn, lies 40 meV per atom below the crystal."]}, "run_times": {"this_property": ["r²SCAN relaxation in a fixed cell, 8 runs (14 atoms, 160 k-points): from 16 s (2 steps) to 35 s (6 steps) on 16 vCPUs (AMD EPYC), summing to 3.1 min.", "r²SCAN single point with band energies, 3 runs (14 atoms, 48 k-points): from 20 s (bands at 47 k-points) to 24 s (bands at 45 k-points) on 4 vCPUs (AMD EPYC), summing to 65 s.", "Together these used 53 vCPU-minutes."]}}